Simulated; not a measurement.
{"property": "adsorption energy", "adsorbate": "SiMe3(OEt)", "adsorbate_name": "ethoxytrimethylsilane", "adsorbate_formula": "C5H14OSi", "surface": "bare Cu₂O(111)", "series": ["Adsorption of trimethylsilyl compounds, Me3SiX, on bare Cu₂O(111), changing the group X", "Adsorption of SiMe3(OEt) on bare oxides, changing the oxide"], "definition": "The energy of the slab with one adsorbate, less those of the relaxed clean slab and the free adsorbate, so that a negative one means binding. It has no zero-point, thermal or spin–orbit term.", "method": "Plane-wave PAW DFT, with a dipole correction and Gaussian smearing of 0.01 eV, extrapolated to none. r²SCAN+rVV10 relaxed the slabs at a cutoff of 570 eV with the Γ point. rev-vdW-DF2, RPBE-D3, HSE06-D3 and ωB97M-V are self-consistent single points on those structures, at 510 eV (570 for ωB97M-V). D3 is the dftd3 library's, with zero damping for RPBE and Becke–Johnson damping for HSE06. The free adsorbate is in a box, at Γ, relaxed from a conformer that the learned potential OrbMol chose. The DFT code's cutoffs are the middle of a smooth edge, and its single points have its search for lower electronic states. The slab's runs have no spin, and that with the adsorbate was tested for a magnetic state.", "slab": "The slab was cut from the bulk crystal, with 4 trilayers, of which the lowest 2 are held. Its back is bare and relaxed. Its cell has 32 O and 64 Cu, and one adsorbate on one side, which is 0.81 per nm².", "search": "The learned potential PET-MAD with D3 and another learned potential proposed poses from 240 starts and 48 further moves. DFT took a few steps in 10 trials, and went on to relax 5. The search was for the whole molecule, and didn't look for its reactions, whose products may lie much lower. Starts were put in contact, so a barrier may lie between the gas and a structure here.", "known_errors": "Against 25 measured energies of small molecules on bare MgO, TiO₂ and ZnO, r²SCAN+rVV10 passed our check. It missed them by 0.12 eV on average (20% of their mean), always binding too strongly, and changes between like cases by 0.08 eV (23%). The other methods' errors in the energies were 9% in rev-vdW-DF2, 17% in RPBE-D3, 24% in HSE06-D3 and 19% in ωB97M-V. None of those adsorbates had Si, so this case counts as unchecked. In 76 adsorptions of molecules on silicon and, less often, its oxide and nitride, mostly weak ones, the mean differences from our values corrected to CCSD(T) were 8% (0.05 eV) for r²SCAN+rVV10, 10% for rev-vdW-DF2, 12% for ωB97M-V, 15% for RPBE-D3 and 17% for HSE06-D3. In 70 random cases, two searches that were at least as thorough as this one differed by over 0.05 eV in five (by up to 1.2 eV, or about 50%), and in a sixth only one of them found a minimum with the molecule whole. So a lower structure is missed in a few per cent or more. In 25 cases, 1.3 to 2 times the area moved the energy by 0.02 eV on average (1%), and 0.19 at most. In 27 cases on nine crystalline faces, a slab half as thick again moved it by 0.01 eV on average (1%) and 0.08 at most, but on rutile TiO₂(110) the thickness moved it by up to 0.3 eV (12%).", "notes": ["This is the stoichiometric face, whose singly bonded Cu have sunk sideways, 1.6 Å from their sites, and move easily. A face without them may be more stable, and wasn't tried.", "Relaxed again without the adsorbate, the slab ended 0.11 eV below its first form in r²SCAN+rVV10, and the energies count from that lower one. The search was then made again on the lowered slab, and its counts are of that second one."], "adsorption_energy_eV": {"r²SCAN+rVV10": -1.31, "rev-vdW-DF2": -1.05, "RPBE-D3": -1.36, "HSE06-D3": -1.43, "ωB97M-V": -1.41}, "agreement": "The 5 functionals agree on the sign. They span 0.38 eV, or 29% of r²SCAN+rVV10's value.", "log10_of_the_desorption_rate_per_s": {"about": "Only an estimate, which takes the binding energy for the barrier. Its prefactor of 1e16 per second is assumed, and could be off by two or three powers of ten. Each 0.1 eV of error in the energy is about another, and r²SCAN+rVV10 mostly binds too strongly, so the true rate is probably higher, and may lie outside the range. A reaction may come first.", "150 °C": {"r²SCAN+rVV10": 0, "range_over_the_functionals": [-1, 3]}, "300 °C": {"r²SCAN+rVV10": 4, "range_over_the_functionals": [3, 7]}}, "in_r²SCAN+rVV10": {"geometry": {"about": "A bond here is a distance within 0.4 Å of the sum of two covalent radii, or 0.3 Å with H.", "binding": "Its O is bonded to 1 Cu of the surface.", "bonds_to_the_surface": {"adsorbate O (which had bonds to 1 C and 1 Si) to surface Cu (which had bonds to 1 O)": {"ang": [1.96], "bond_index_ICOBI": [0.24]}}, "height_of_its_lowest_O_over_the_outermost_O_ang": 1.59, "its_most_changed_bonds_free_and_adsorbed_ang": {"Si–O": [[1.654, 1.713]], "C–O": [[1.419, 1.462]], "Si–C": [[1.868, 1.854], [1.858, 1.851], [1.868, 1.866]]}, "angles_free_and_adsorbed_deg": {"at its bonded O": [[123.1], [114.7]]}, "largest_move_in_the_slab_but_for_H_ang": {"Cu": 0.91}, "shortest_distance_to_its_periodic_images_ang": 6.02}, "parts_of_the_energy_eV": {"straining_the_slab": 0.43, "straining_the_adsorbate": 0.16, "between_its_periodic_images_without_the_slab": 0.0, "joining_the_two_in_those_shapes": -1.9}, "rVV10's_term_within_the_whole_eV": -0.52, "bader_charges_e": {"net_on_the_adsorbate's_atoms": 0.04, "at_its_closest_bonds_before_and_after": {"adsorbate O (which had bonds to 1 C and 1 Si)": [-1.42, -1.36], "surface Cu (which had bonds to 1 O)": [0.33, 0.58]}}, "dipole_of_the_free_adsorbate_debye": 0.93, "shift_of_the_vacuum_level_on_adsorption_eV": -1.01, "other_relaxed_structures": [{"binding": "Its H is near enough to the surface's Cu for a long or partial bond.", "closest_bonds": ["adsorbate H (which had bonds to 1 C) to surface Cu (which had bonds to 1 O), 2.11 Å"], "energy_from_the_same_zero_eV": -0.92}], "structure": {"about": "In Å, from the slab's nearest atom, with z along the outward normal.", "cell_ang": [[11.965, 0.0, 0.0], [-5.982, 10.362, 0.0], [0.0, 0.0, 33.0]], "adsorbate": ["Si 1.14 0.22 3.15", "C 2.13 -1.31 3.47", "H 2.89 -1.12 4.23", "H 1.52 -2.14 3.82", "H 2.63 -1.62 2.54", "C 0.23 0.78 4.68", "H -0.45 0.03 5.10", "H -0.34 1.69 4.50", "H 0.97 1.00 5.45", "C 2.19 1.63 2.57", "H 2.91 1.35 1.80", "H 1.58 2.46 2.19", "H 2.75 2.01 3.43", "C -2.37 -0.16 2.66", "C -1.14 -0.98 2.42", "O -0.03 -0.15 1.95", "H -2.23 0.55 3.48", "H -2.63 0.41 1.77", "H -3.21 -0.82 2.89", "H -0.82 -1.51 3.32", "H -1.32 -1.74 1.64"], "nearest_atoms_of_the_slab": ["Cu 0.00 0.00 0.00", "O 2.87 -1.58 0.25", "Cu -1.91 -2.83 -0.35", "O 2.74 1.94 -0.67", "Cu 2.78 0.10 -0.42", "Cu -3.66 -0.62 -0.37", "O -3.49 -2.28 0.34", "Cu 1.00 2.49 -0.36", "Cu -2.05 2.13 -0.20", "O -3.58 1.21 -0.69", "O -0.57 2.94 0.43", "Cu 4.30 2.86 -0.29", "O -0.17 -3.36 -0.65", "Cu 1.36 -2.37 -0.36", "Cu 4.13 -2.72 -0.32", "Cu -4.88 2.44 -0.29", "O -0.45 0.01 -1.82", "O 5.82 3.52 0.42"]}}, "orbital_levels_from_the_vacuum_eV": {"about": "A thin slab's edges differ from a thick crystal's, and may be those of either face. An empty level within 1.2 eV of the vacuum is left out.", "r²SCAN+rVV10": {"free_adsorbate": {"highest_filled": -6.39}, "clean_slab_on_the_mesh": {"highest_filled": -5.04, "lowest_empty": -4.18}, "with_the_adsorbate_on_the_mesh": {"highest_filled": -4.03, "lowest_empty": -3.13, "shares_of_those_on_the_adsorbate": [0.0, 0.01]}}, "HSE06": {"free_adsorbate": {"highest_filled": -7.18}, "clean_slab_on_the_mesh": {"highest_filled": -5.63, "lowest_empty": -3.61}, "with_the_adsorbate_on_the_mesh": {"highest_filled": -4.69, "lowest_empty": -2.62, "shares_of_those_on_the_adsorbate": [0.0, 0.01]}}}, "runs_below": "They are those on the slab with its adsorbate, and any that ran out of memory. The references' had like inputs, and are left out with their warnings. The first steps were stopped after six on purpose, which the DFT code can call a failure.", "run_times": ["run in the DFT code that needed more memory, 8 runs: 29 to 951 s each on 8 vCPUs (AMD EPYC, Intel Xeon).", "relaxations with a learned potential, and not DFT, 2 runs (117 atoms): 51 s each on one shared H100.", "search for poses with the learned potential PET-MAD-S 1.6.0 and D3, 2 runs (117 atoms): 1,043 to 1,635 s each on 16 vCPUs (AMD EPYC, Intel Xeon).", "r²SCAN+rVV10 first steps from several poses in the DFT code, 6 runs (117 atoms): 231 to 2,800 s each on 8 vCPUs (AMD EPYC, Intel Xeon).", "r²SCAN+rVV10 relaxation, 10 runs (117 atoms): 47 to 1,231 s each on 8 vCPUs (AMD EPYC, Intel Xeon).", "r²SCAN+rVV10 single point, 5 runs (117 atoms): 138 to 1,356 s each on 16 vCPUs (AMD EPYC, Intel Xeon).", "rev-vdW-DF2 and RPBE single points (117 atoms): 109 s on 8 vCPUs (Intel Xeon).", "HSE06 single point (117 atoms): 795 s on 8 vCPUs (AMD EPYC).", "ωB97M-V single point (117 atoms): 1,449 s on 16 vCPUs (AMD EPYC)."]}